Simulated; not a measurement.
{"formula": "K2OsBr6", "space_group": "I4/mmm", "property": "infrared spectrum", "method": {"name": "r²SCAN+rVV10, from the harmonic vibrations at Γ and the Born charges, with those charges from Berry phases, and with the electronic permittivity in HSE06", "program": "dft", "known_error": "In our tests of r²SCAN on 200 measured infrared and Raman lines of 41 crystals, half of the frequencies were within 1.6% and nine in ten within 7%, soft ones worst, but no intensity was compared with a measurement; none of those tests was on a magnet."}, "notes": ["In our tests HSE06's electronic permittivity was 5% below the measured one in MnO, and 7 to 25% below PBEsol+U's in four oxides.", "By symmetry, the optical modes are 2A1g + 2B1g + B2g + 3Eg, seen in Raman spectra alone; 3A2u + 4Eu, seen in infrared spectra alone; and A2g + B1u, seen in neither.", "Only a few kinds of bond are examined in naming a mode's motion, so it may also stretch others.", "The lines are at their harmonic, transverse frequencies, and a negative one is imaginary. Stability away from Γ wasn't calculated. Intensities are areas, averaged over directions and for a mole of the formula as it's written. A relative one has the largest as 100, and is null where symmetry forbids the line. Brackets give the direction of the field that is absorbed. Only the main shares of the kinetic energy are given.", "The remaining notes are on the crystal's structure and ground state.", "The ground state's two gaps alone don't show whether spin–orbit coupling has inverted the bands.", "Without a U, the gap in r²SCAN+rVV10 of a compound with moments on an open d shell can be several times too narrow.", "With spin–orbit coupling a gap in r²SCAN+rVV10 is usually too narrow, unless the bands are inverted, so it needn't be nearer the real one than the gap without.", "The magnetic orders were compared without spin–orbit coupling, which is strong on Os, and can change which is lowest.", "r²SCAN+rVV10 can choose the wrong magnetic order, or give one to a crystal that really has none."], "caution": "Some of these results are doubtful; see the notes after them.", "values": {"infrared_active_lines": 7, "strongest_line_cm-1": null, "as_calculated_for_the_unstable_structure": {"strongest_line_cm-1": 221, "its_intensity_km_per_mol": 218, "total_intensity_km_per_mol": 708, "highest_polar_longitudinal_frequency_cm-1": 250, "lines": [{"frequency_cm-1": -29, "symmetry": "Eg", "relative_intensity": null, "raman_active": true, "kinetic_energy": "Br 98%", "motion": "turns OsBr₆ groups"}, {"frequency_cm-1": 17, "symmetry": "A2g", "relative_intensity": null, "raman_active": false, "kinetic_energy": "Br 100%", "motion": "turns OsBr₆ groups"}, {"frequency_cm-1": 60, "symmetry": "Eu (⊥ c)", "relative_intensity": 78, "raman_active": false, "kinetic_energy": "K 78%, Br 18%"}, {"frequency_cm-1": 63, "symmetry": "Eg", "relative_intensity": null, "raman_active": true, "kinetic_energy": "K 95%"}, {"frequency_cm-1": 68, "symmetry": "A2u (∥ c)", "relative_intensity": 28, "raman_active": false, "kinetic_energy": "K 85%"}, {"frequency_cm-1": 74, "symmetry": "B1g", "relative_intensity": null, "raman_active": true, "kinetic_energy": "K 87%"}, {"frequency_cm-1": 80, "symmetry": "B1u", "relative_intensity": null, "raman_active": false, "kinetic_energy": "Br 100%", "motion": "bends OsBr₆ groups"}, {"frequency_cm-1": 81, "symmetry": "Eu (⊥ c)", "relative_intensity": 2, "raman_active": false, "kinetic_energy": "Br 87%", "motion": "bends OsBr₆ groups"}, {"frequency_cm-1": 106, "symmetry": "B1g", "relative_intensity": null, "raman_active": true, "kinetic_energy": "Br 87%", "motion": "bends OsBr₆ groups"}, {"frequency_cm-1": 117, "symmetry": "A2u (∥ c)", "relative_intensity": 19, "raman_active": false, "kinetic_energy": "Br 69%, Os 26%", "motion": "bends OsBr₆ groups"}, {"frequency_cm-1": 119, "symmetry": "Eg", "relative_intensity": null, "raman_active": true, "kinetic_energy": "Br 98%", "motion": "bends OsBr₆ groups"}, {"frequency_cm-1": 125, "symmetry": "Eu (⊥ c)", "relative_intensity": 5, "raman_active": false, "kinetic_energy": "Br 76%, Os 22%", "motion": "bends OsBr₆ groups"}, {"frequency_cm-1": 174, "symmetry": "A1g", "relative_intensity": null, "raman_active": true, "kinetic_energy": "Br 100%", "motion": "stretches Os–Br antisymmetrically"}, {"frequency_cm-1": 188, "symmetry": "B2g", "relative_intensity": null, "raman_active": true, "kinetic_energy": "Br 100%", "motion": "stretches Os–Br antisymmetrically"}, {"frequency_cm-1": 221, "symmetry": "Eu (⊥ c)", "relative_intensity": 100, "raman_active": false, "kinetic_energy": "Br 55%, Os 45%", "motion": "stretches Os–Br antisymmetrically"}, {"frequency_cm-1": 226, "symmetry": "A1g", "relative_intensity": null, "raman_active": true, "kinetic_energy": "Br 100%", "motion": "stretches Os–Br symmetrically"}, {"frequency_cm-1": 230, "symmetry": "A2u (∥ c)", "relative_intensity": 91, "raman_active": false, "kinetic_energy": "Br 61%, Os 39%", "motion": "stretches Os–Br antisymmetrically"}]}}, "structure": {"cell": {"a": 7.466, "c": 9.604}, "sites": [["K", "4d", 0, 0.5, 0.25], ["Os", "2a", 0, 0, 0], ["Br", "4e", 0, 0, 0.2553], ["Br", "8h", 0.2373, 0.2373, 0]], "relaxed_in": "r²SCAN+rVV10", "starting_structure": "a measured one from the Crystallography Open Database"}, "ground_state": {"method": "r²SCAN+rVV10", "program": "dft", "energy_above_hull_meV_per_atom": 5, "magnetic_order": "antiferromagnetic", "kind_of_order_is_decided_in_this_method": false}, "notes_on_the_results": {"notes": ["Those differ slightly, which adds to the error of any difference between the runs, and can by itself fail a check.", "The second strongest line, at 230 cm⁻¹, is 91% as strong as the strongest, so a small error could make them change places. No line or strength counts as a value, since the structure is unstable.", "The Born charges, as means over directions and each element's atoms, are 1.25 for K, 3.27 for Os and −0.96 for Br. A line's dipole needn't follow from the mean Born charges, since their principal values run from 2.73 to 4.34 for Os and from −2.13 to −0.37 for Br.", "An imaginary frequency means that in r²SCAN+rVV10 the crystal would distort along that vibration. Moving the atoms along the vibration at 29i cm⁻¹ would lower the space group to C2/m, or further, depending on how its components are combined.", "Spin–orbit coupling more than halves the gap in r²SCAN+rVV10, so these values, which leave it out, may be far off.", "The remaining notes are on the crystal's structure and ground state.", "The crystal's relaxation began in space group Fm-3m with 9 atoms in the primitive cell, and didn't keep that symmetry.", "The crystal lies 5 meV per atom above another structure of this formula, one from our own calculations in space group P2_1/c.", "The magnetic order is undecided, since the states that were compared may fill their orbitals differently.", "Against the structure on which the magnetic orders were first compared, the lowest one's relaxation strains the crystal by up to 6.0% and shifts atoms by up to 0.12 Å.", "By the formula's charges, its Os has four 5d electrons, and in an octahedron spin–orbit coupling usually leaves such an ion with no moment (J = 0). So the real crystal may well have no moments on Os, and no order of them. In our tests K₂OsBr₆ and Ba₂YIrO₆ kept their moments even with the coupling, though both are really non-magnetic (Warzanowski et al., doi:10.1103/PhysRevB.108.125120, 2023; and Hammerath et al., arXiv:1707.06027, 2017)."]}, "run_times": {"this_property": ["r²SCAN+rVV10 finite-difference Γ-point phonons with their ground state (18 atoms, 72 k-points, spin-polarised): 5.1 min on 16 vCPUs (AMD EPYC).", "r²SCAN+rVV10 single point with Berry-phase polarisation, 11 runs (18 atoms, 100 k-points, spin-polarised): 9 to 63 s each on 16 vCPUs (AMD EPYC), summing to 5.0 min.", "HSE06 single point (18 atoms, 3×3×3 k-mesh, spin-polarised): 31 s on 16 vCPUs (AMD EPYC).", "HSE06 DFPT permittivity and Born charges with their ground state (18 atoms, 3×3×3 k-mesh, further k-points of its own for the field's response, spin-polarised): 4.3 min on 32 vCPUs (AMD EPYC).", "r²SCAN+rVV10 finite-difference Γ-point phonons with their ground state (18 atoms, 294 k-points, spin-polarised): 57 min on 16 vCPUs (AMD EPYC).", "Together these used 20 vCPU-hours."]}}